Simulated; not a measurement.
{"formula": "CaHfZn", "space_group": "P4/nmm", "property": "electric field gradients and quadrupole couplings", "method": {"name": "r²SCAN", "program": "dft", "known_error": "In our tests on 74 crystals, 83 quadrupole couplings of various elements lay typically 10% from the measured ones, and within 25% four times in five, though small ones can be far off."}, "notes": ["The gradients are for atoms at rest. Vzz is the tensor's principal value of largest size. A coupling is the size of eQVzz/h, for the isotope's tabulated quadrupole moment Q (Stone, IAEA, INDC(NDS)-0833, 2021).", "Spin–orbit coupling is left out, which can move the gradients at and beside Hf. In our tests it moved some heavy elements' by next to nothing, and Bi's in Bi₂Se₃ by over half."], "caution": "Some of these results are doubtful; see the notes after them.", "values": {"sites": {"Ca": {"Vzz_1e21_V_per_m2": -2.11, "asymmetry": 0.0, "isotope": "43Ca", "quadrupole_coupling_size_MHz": 2.08, "highest_NQR_line_MHz": 0.446}, "Hf": {"Vzz_1e21_V_per_m2": 18.5, "asymmetry": 0.0, "isotope": "177Hf", "quadrupole_coupling_size_MHz": 1505, "highest_NQR_line_MHz": 322}, "Zn": {"Vzz_1e21_V_per_m2": -1.09, "asymmetry": 0.0, "Vzz_axis": "along c", "isotope": "67Zn", "quadrupole_coupling_size_MHz": 3.2, "highest_NQR_line_MHz": 0.961}}}, "structure": {"origin_choice": 2, "cell": {"a": 3.462, "c": 12.035}, "sites": [["Ca", "2c", 0.25, 0.25, 0.1342], ["Hf", "2c", 0.25, 0.25, 0.4213], ["Zn", "2c", 0.25, 0.25, 0.6986]], "relaxed_in": "r²SCAN", "starting_structure": "a calculated one from the Open Quantum Materials Database"}, "ground_state": {"method": "r²SCAN", "program": "dft", "energy_above_hull_meV_per_atom": 67, "magnetic_order": "none"}, "notes_on_the_results": {"notes": ["At Ca and Hf, a coarser mesh of k-points may change the gradient by up to a quarter, or by 0.04 × 10²¹ V/m² where it is small."]}, "run_times": {"this_property": ["r²SCAN single point with electric field gradients (6 atoms, 2,890 k-points): 16 s on 16 vCPUs (AMD EPYC).", "r²SCAN single point with electric field gradients (6 atoms, 1,296 k-points): 18 s on 4 vCPUs (AMD EPYC).", "Together these used 5.5 vCPU-minutes."]}}